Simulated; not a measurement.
{"formula": "Ba8In2Sn", "space_group": "C2/m", "property": "Bader charges", "method": {"name": "r²SCAN, with Bader's analysis of the density", "program": "our DFT code", "known_error": "In our tests on over 100 crystals, our DFT code's and VASP's mean charges of an element differed by 0.01 e in the median, and by about 0.3 e at most, in perchlorates, where our DFT code's match a calculation with all the electrons."}, "notes": ["Sites are numbered by element in the order of the structure's list, and are given only where an element's atoms differ by 0.05 e or more.", "A Bader charge is not an oxidation state: in a salt it's usually smaller, and in an alloy it also counts how the atoms share the space.", "Our own script averages the atoms' charges, and gives any maximum of the density on a bond between two like atoms of a non-metal or metalloid to those atoms.", "Electrons between the atoms, as in an electride, count as an atom's unless the density has a maximum there.", "The values leave out spin–orbit coupling."], "caution": "The crystal's structure or ground state is in some doubt; see the notes after the results.", "values": {"mean_charges_e": {"Ba": 0.89, "In": -2.34, "Sn": -2.42}, "charges_of_unlike_sites_e": {"Ba1": 0.77, "Ba2": 0.98, "Ba3": 0.86, "Ba4": 0.94}, "mean_basin_volumes_Å3": {"Ba": 39.2, "In": 66.7, "Sn": 69.4}}, "structure": {"cell": {"a": 21.286, "b": 6.047, "c": 8.53, "beta": 109.86}, "sites": [["Ba", "4i", 0.099, 0, 0.4369], ["Ba", "4i", 0.165, 0, 0.9513], ["Ba", "4i", 0.2975, 0, 0.7005], ["Ba", "4i", 0.4735, 0, 0.2137], ["In", "4i", 0.3178, 0, 0.3062], ["Sn", "2a", 0, 0, 0]], "relaxed_in": "r²SCAN", "starting_structure": "a calculated one from the Alexandria database"}, "ground_state": {"method": "r²SCAN", "program": "our DFT code", "energy_above_hull_meV_per_atom": 23, "magnetic_order": "ferromagnetic", "kind_of_order_is_decided_in_this_method": false}, "notes_on_the_results": {"notes": ["The remaining notes are on the crystal's structure and ground state.", "DFT often gives a metal weak moments that the real one lacks, so this one's may not be real."]}, "run_times": {"this_property": ["Our DFT code, r²SCAN single point with Bader charges (11 atoms, 200 k-points, spin-polarised): 76 s on 16 vCPUs (AMD EPYC)."]}}